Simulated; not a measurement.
{"formula": "MnNi3Ga", "space_group": "C2/c", "property": "orbital make-up of the electronic states", "method": {"name": "r²SCAN, with Löwdin's projections of the states", "program": "our DFT code", "known_error": "In our tests on 61 crystals, our DFT code and VASP agreed within 0.05 eV on a centre and 1 point on a share nine times in ten, but another choice of orbitals often changes a share by 10 to 60% of itself, and typically moves a centre by 0.1 eV, or by 0.3 for an early metal's d and 0.7 for a metal's p."}, "notes": ["Our DFT code projects the states on free atoms' orbitals, made orthogonal by Löwdin's method, and our own script averages over energy, so counts and shares are approximate.", "A shell's centre is the mean energy of the middle 80% of its filled states, over all its element's atoms, and its marks are the means around their 10% and 90% points. Its count includes its share of the bonds, so a formally empty shell has one too.", "Energies are from the Fermi level, and states are counted down to −12 eV, or −17 for Ga 4s and Ga 4p. A shell may have gaps between its marks, so its centre is a mean and needn't be a level. Weight in a distant band can pull a mark far out, and the centre too.", "Densities of states are of both spins, and are converged to about 5%, except beside narrow peaks and in dips. Those at the Fermi level are averaged over about 0.1 eV, so beside a steep edge they take in its tail.", "The rest of the states lies in shells that aren't named, such as most elements' outer s, or in no orbital, as between the atoms. Most metals' empty p shells aren't projected on, so their neighbours' counts and shares take in part of that weight.", "The remaining notes are on the crystal's structure and ground state.", "r²SCAN can give a metal moments that are too large, or that the real one lacks, and can choose the wrong order."], "structure": {"cell": {"a": 4.242, "b": 13.205, "c": 4.238, "beta": 102.11}, "sites": [["Mn", "4e", 0, 0.1473, 0.25], ["Ni", "4e", 0, 0.55, 0.25], ["Ni", "4e", 0, 0.7498, 0.25], ["Ni", "4e", 0, 0.9502, 0.25], ["Ga", "4e", 0, 0.3547, 0.25]], "relaxed_in": "r²SCAN", "starting_structure": "a calculated one from the Alexandria database"}, "values": {"filled_shells": {"Mn 3d": {"electrons_per_atom": 5.6, "centre_eV": -2.86, "lower_mark_eV": -4.7, "upper_mark_eV": -1.0}, "Ni 3d": {"electrons_per_atom": 8.9, "centre_eV": -2.01, "lower_mark_eV": -3.8, "upper_mark_eV": -0.7}, "Ga 4s": {"electrons_per_atom": 1.3, "centre_eV": -7.77, "lower_mark_eV": -9.6, "upper_mark_eV": -3.4}, "Ga 4p": {"electrons_per_atom": 2.8, "centre_eV": -4.09, "lower_mark_eV": -6.6, "upper_mark_eV": -1.2}}, "states_at_the_fermi_level_per_eV_per_atom": 0.53, "mean_states_per_eV_per_atom_in_ranges_from_the_fermi_level": {"−1.5 to 0 eV": 1.5, "−0.3 to 0 eV": 0.64, "0 to 0.3 eV": 0.49, "0 to 1.5 eV": 0.46}, "shares_at_the_fermi_level_percent": {"Ni 3d": 63, "Mn 3d": 14, "Ga 4p": 10, "Ga 4s": 2, "the rest": 11}, "states_at_the_fermi_level_per_eV_per_atom_of_its_element": {"Mn 3d": 0.37, "Ni 3d": 0.55, "Ga 4s": 0.046, "Ga 4p": 0.27}}, "ground_state": {"method": "r²SCAN", "program": "our DFT code", "energy_above_hull_meV_per_atom": 51, "magnetic_order": "antiferromagnetic"}, "notes_on_the_results": {"notes": ["Within 1.5 eV of the Fermi level the density of states, per eV and atom and averaged over about 0.1 eV, is highest (2.58) at −1.40 eV. Within 1.5 eV of the Fermi level it is lowest (0.38) at +1.45 eV."]}, "run_times": {"this_property": ["Our DFT code, r²SCAN single point with density of states (20 atoms, 243 k-points, 1,280-point k-mesh for the density of states, spin-polarised): 2.8 min on 16 vCPUs (AMD EPYC)."]}}